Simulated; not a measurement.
{"formula": "SrCuScTeSe2", "space_group": "Cmcm", "property": "dielectric response", "method": {"name": "r²SCAN perturbation theory for the field, and r²SCAN+rVV10 finite displacements for the vibrations, at 0 K", "program": "dft", "known_error": "In our tests against measurements, in r²SCAN, electronic permittivities over 5, in transition metals' compounds, were typically 16% too high (12 crystals), and static ones under 20 in those compounds were 13% off (10, mostly measured at room temperature)."}, "notes": ["In our tests on crystals that have gaps under 1.5 eV and no Pb or Bi, the electronic permittivity was up to 40% off.", "Our six compounds of Cu had electronic permittivities 15 to 38% too high.", "The indices and the reflectance, at normal incidence, hold well below the gap and above the vibrations, and the polarisability is by Clausius and Mossotti's relation. A single permittivity is a mean over directions, and the single index and the reflectance follow from the mean electronic permittivity. The principal indices are listed lowest first, and the birefringence is their spread.", "Tensors have x along a and y in the plane of a and b, and a Born tensor is that of the atom at its site's listed position, with a row for each direction of the field.", "The listed frequencies are harmonic, at Γ and transverse, with each degenerate set given once. Stability away from Γ wasn't calculated.", "The values leave out spin–orbit coupling.", "The remaining notes are on the crystal's structure and ground state.", "r²SCAN+rVV10 puts Cu's and Ag's filled d levels too high, so such a compound's gap is typically 0.6 to 1.1 eV too narrow, and can close.", "With spin–orbit coupling a gap in r²SCAN+rVV10 is usually too narrow, so it needn't be nearer the real one than the gap without."], "caution": "Some of these results are doubtful; see the notes after them.", "values": {"static_permittivity": 19.2, "electronic_permittivity": 8.2, "ionic_permittivity": 11.0, "refractive_index": 2.86, "principal_refractive_indices": [2.566, 2.949, 3.052], "birefringence": 0.486, "reflectance_below_the_gap": 0.233, "electronic_polarisability_Å3_per_formula_unit": 24.9, "static_permittivity_tensor": [[21.4, 0, 0], [0, 12.6, 0], [0, 0, 23.4]], "electronic_permittivity_tensor": [[8.69, 0, 0], [0, 6.58, 0], [0, 0, 9.31]], "born_charges_e": [{"site": "Sr", "mean": 2.87, "tensor": [[2.66, 0, 0], [0, 3.59, 0], [0, 0, 2.35]]}, {"site": "Cu", "mean": 0.31, "tensor": [[0.29, 0, 0], [0, 0.33, 0], [0, 0, 0.31]]}, {"site": "Sc", "mean": 3.92, "tensor": [[4.76, 0, 0], [0, 1.95, -0.05], [0, -0.04, 5.04]]}, {"site": "Te", "mean": -2.18, "tensor": [[-1.52, 0, 0], [0, -1.77, 0], [0, 0, -3.25]]}, {"site": "Se", "mean": -2.46, "tensor": [[-3.09, 0, 0], [0, -2.05, 0.29], [0, 0.43, -2.23]]}], "infrared_active_frequencies_cm-1": [38, 67, 78, 104, 115, 115, 120, 150, 153, 163, 176, 180, 184, 226, 236, 248], "permittivity_that_each_adds": [1.19, 0.21, 0.23, 0.25, 0.0, 0.89, 1.35, 3.63, 0.12, 0.4, 0.05, 2.3, 0.02, 0.06, 0.13, 0.11], "other_optical_frequencies_cm-1": [51, 59, 64, 70, 90, 95, 113, 119, 123, 138, 147, 158, 161, 166, 167, 186, 191], "highest_polar_longitudinal_frequency_cm-1": 261}, "structure": {"cell": {"a": 4.031, "b": 13.808, "c": 10.634}, "sites": [["Sr", "4c", 0, 0.2247, 0.25], ["Cu", "4c", 0, 0.5288, 0.25], ["Sc", "4a", 0, 0, 0], ["Te", "4c", 0, 0.9123, 0.25], ["Se", "8f", 0, 0.3724, 0.5618]], "relaxed_in": "r²SCAN+rVV10", "starting_structure": "a calculated one from the Open Quantum Materials Database"}, "ground_state": {"method": "r²SCAN+rVV10", "program": "dft", "energy_above_hull_meV_per_atom": 51, "magnetic_order": "none"}, "notes_on_the_results": {"notes": ["The least direct gap is only 0.71 eV in r²SCAN+rVV10, whose gaps are usually too narrow, so the electronic permittivity and the figures that grow with it may be too large. In our tests r²SCAN's ε∞ was 7% above measurement in GaAs, but 29% in Cu₂O, whose band edge has d states.", "Of the 11.0 that the ions add to the mean permittivity, 3.63 comes from the vibration at 150 cm⁻¹ (kinetic energy 50% Sc and 38% Se), 2.30 from that at 180 cm⁻¹ (67% Sc, 12% Te, 11% Se and 10% Cu) and 1.35 from that at 120 cm⁻¹ (53% Sr and 41% Se). The lowest vibration that adds 0.1 or more is at 38 cm⁻¹ (38% Sr, 32% Se, 15% Te and 12% Sc), and adds 1.19. The polar vibrations' mean frequency, weighted by what each adds and taken over inverse squares, is 90 cm⁻¹.", "The lowest optical vibration's kinetic energy is 38% Sr, 32% Se, 15% Te and 12% Sc, and the highest one's 84% Sc and 15% Se.", "The structure's symmetry forbids piezoelectricity."]}, "run_times": {"this_property": ["r²SCAN+rVV10 finite-difference Γ-point phonons with their ground state (12 atoms, 144 k-points): 1.7 min on 16 vCPUs (AMD EPYC).", "r²SCAN DFPT permittivity and Born charges with their ground state (12 atoms, 144 k-points, further k-points of its own for the field's response): 83 s on 16 vCPUs (AMD EPYC).", "Together these used 50 vCPU-minutes."]}}